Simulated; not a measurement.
{"formula": "In2CrZr2S6", "space_group": "C2/m", "property": "Bader charges", "method": {"name": "r²SCAN, with Bader's analysis of the density", "program": "our DFT code", "known_error": "In our tests on over 100 crystals, our DFT code's and VASP's mean charges of an element differed by 0.01 e in the median, and by about 0.3 e at most, in perchlorates, where our DFT code's match a calculation with all the electrons."}, "notes": ["A Bader charge is not an oxidation state: in a salt it's usually smaller, and in an alloy it also counts how the atoms share the space.", "Our own script averages the atoms' charges, and gives any maximum of the density on a bond between two like atoms of a non-metal or metalloid to those atoms.", "The remaining notes are on the crystal's structure and ground state.", "r²SCAN can choose the wrong magnetic order, or give one to a crystal that really has none."], "caution": "The crystal's structure or ground state is in some doubt; see the notes after the results.", "values": {"mean_charges_e": {"In": 0.75, "Cr": 1.28, "Zr": 2.15, "S": -1.18}, "mean_basin_volumes_Å3": {"In": 27.6, "Cr": 11.2, "Zr": 12.5, "S": 27.5}}, "structure": {"cell": {"a": 6.346, "b": 11.029, "c": 7.746, "beta": 105.43}, "sites": [["In", "4g", 0, 0.1656, 0], ["Cr", "2c", 0, 0, 0.5], ["Zr", "4h", 0, 0.33, 0.5], ["S", "4i", 0.26, 0, 0.3156], ["S", "8j", 0.2359, 0.1672, 0.6986]], "relaxed_in": "r²SCAN", "starting_structure": "a calculated one from the Alexandria database"}, "ground_state": {"method": "r²SCAN", "program": "our DFT code", "energy_above_hull_meV_per_atom": 51, "magnetic_order": "antiferromagnetic"}, "notes_on_the_results": {"notes": ["The remaining notes are on the crystal's structure and ground state.", "Calculated moments can open a gap as narrow as this crystal's in one that is really a metal, as r²SCAN's do in TaSe₂, though a real gap may also be wider."]}, "run_times": {"this_property": ["Our DFT code, r²SCAN single point with Bader charges (22 atoms, 192 k-points, spin-polarised): 65 s on 16 vCPUs (AMD EPYC)."]}}